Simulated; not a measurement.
{"formula": "Li2PdO2", "space_group": "Immm", "property": "point defect", "of": {"defect": "Tm on Pd's site"}, "method": {"name": "r²SCAN supercell at one k-point, searched from several starting structures in PBEsol, relaxed in VASP, given its energies by single points in our DFT code, corrected for its size, and set against HSE06's band edges, with the 4f electrons of Tm held in the core, as many as Tm³⁺ has", "program": "VASP 6.6.1 for the supercells' structures, with our DFT code for their energies, our DFT code for the band edges and the permittivity, and pydefect 0.10.1 for the correction", "known_error": "This sort of defect wasn't checked systematically, but donors' levels deeper than 0.1 eV were 0.4 eV from measured ones on average, and anion vacancies' 0.6 eV; any level at which the 4f shell of Tm gains or loses an electron is missing, and so is any charge that needs one; formation energies were 0.5 eV off for Schottky and Frenkel pairs, nearly all in halides, and a like calculation of neutral oxygen vacancies was 0.8 eV off. All those tests but the oxygen vacancies' had VASP's energies for the supercells, and not our DFT code's. The cells weren't relaxed again in our DFT code, which would usually change the energies only slightly. A capture's relaxation and emission peak are more sensitive to that."}, "notes": ["Charges from +1 to −1 were calculated, in a supercell of 80 atoms whose images lie 9.6 Å apart. There, at one mean-value k-point, away from Γ, VASP relaxed eight defect structures with PBEsol, and then, with r²SCAN, the best at each charge that the defect held. A relaxation stops, often at its first step in the second functional, once it is predicted to gain under 4 meV more in the first or 8 meV in the second, and that gain is counted. One that runs out of steps may have up to 50 meV left. The size correction (after Kumagai and Oba) uses a static permittivity of 5.7 to 14.4 by axis.", "O₂ is taken as no richer than at 1000 K and 1 bar, and all else is at 0 K.", "Only the nearest neighbours are listed, so longer bonds may be left out. In such a compound of Pd, HSE06's gap may be too wide as well as too narrow, and the levels' depths err with it. The edges' error also passes into the formation energies of charged states, and of those with a shallow or localised carrier.", "The remaining notes are on the crystal's structure and ground state.", "In our tests on compounds of Rh, Ir, Pd, Pt or Au with oxygen or a halogen, the gap in r²SCAN was typically 30 to 50% narrower than HSE06's, which may itself be too wide."], "caution": "Some of these results are doubtful; see the notes after them.", "structure": {"cell": {"a": 2.991, "b": 3.743, "c": 9.203}, "sites": [["Li", "4i", 0, 0, 0.2992], ["Pd", "2a", 0, 0, 0], ["O", "4j", 0.5, 0, 0.1509]], "relaxed_in": "r²SCAN", "starting_structure": "a measured one from the Crystallography Open Database"}, "values": {"host_band_gap_eV": 3.2, "stable_charges": [1, 0], "further_charges_may_be_stable": true, "transition_levels": [{"charges": "+1/0", "above_valence_band_eV": 2.11, "below_conduction_band_eV": 1.09, "kind": "electron localised at the defect"}], "formation_energy_with_fermi_level_at_valence_band_top_eV": {"+1": 0.47, "0": 2.57}, "formation_energy_with_fermi_level_in_mid_gap_eV": 2.06, "growth_for_these_energies": {"favours_the_defect": "most", "chemical_potentials_from_elements_at_0_K_eV": {"Tm": -7.81, "Pd": 0.0}, "in_equilibrium_with": ["elemental Pd", "solid Li₂O from the Materials Project", "solid LiTmO₂ (structure by analogy)"]}, "unpaired_electrons_outside_4f_shells": {"+1": 0, "0": 1}, "capture_of_a_carrier": {"charge_before": 0, "captures": "hole", "zero_phonon_line_eV": 2.11, "relaxation_energy_eV": 0.82, "mean_phonon_energy_meV": 61, "huang_rhys_factor": null, "classical_barrier_to_nonradiative_capture_eV": 0.5, "emission_peak_if_radiative_eV": 1.28, "emission_width_at_300_K_eV": 0.58}}, "ground_state": {"method": "r²SCAN", "program": "our DFT code", "energy_above_hull_meV_per_atom": 0, "magnetic_order": "none"}, "notes_on_the_results": {"notes": ["Aligned by the mean electrostatic potential, HSE06's valence-band top lies 0.96 eV below r²SCAN's, and its conduction-band bottom 0.66 eV above r²SCAN's, whose gap is 1.57 eV with the supercell's settings. Unless it is said below, a deep level stays put while those edges move, so its depth changes by that edge's shift.", "The formation energies and levels are from single points in our DFT code with r²SCAN, at the same k-point, on the structures that VASP relaxed: the perfect cell's and the defect's at charges of +1 and 0, and also as the trapped electron distorts it. The elements' energies are our DFT code's too, as the chemical potentials are. The structures, the spins, the orbitals that decide which states count and the relaxation that follows a capture are VASP's. So are r²SCAN's own gap and band edges above, and the energy by which the perfect crystal traps a carrier, which therefore compares only roughly with the energies here. Our DFT code holds the 4f electrons of Tm in the core too, with an f projector that was set by agreement with VASP.", "At the level (+1/0) the electron is localised on a single Pd (one with 4 O neighbours). Its energy is taken from the orbital that it fills, in the distorted cell with that orbital empty, since r²SCAN would spread it out, and moves with the conduction-band bottom from r²SCAN to HSE06. It isn't known whether the defect can turn negative, since no starting structure put a second electron into the first one's distortion.", "At a charge of +1, it has 4 O at 2.14 Å, where Pd had 4 O at 2.04 Å, and lies 0.6 Å off the site. At a charge of 0 the defect has the localised electron. 55% of its orbital is on one Pd, with 36% in all on four O nearby. The Pd's 4 bonds to O, of 2.04 Å, lengthen by 0.12 Å. The Pd moves 0.22 Å relative to those neighbours. Farther out, one Tm at 4.35 Å moves most, by 1.30 Å inwards.", "At a charge of 0 the defect can capture a hole from the valence-band top, which frees 2.11 eV. The atoms then move, and give 0.82 eV to phonons, so the emission peaks at 1.28 eV. Of that relaxation, 0.20 eV is the correction for the cell's size, mostly for the ions' polarisation beyond it. The motion and its forces are only those within the cell. By the forces that set off that motion, the phonons' mean energy is 61 meV, and so the Huang–Rhys factor is 14. That makes the band 0.53 eV wide at half its height in the cold, and 0.58 eV at 300 K. The two states' parabolas cross 0.50 eV up, which is the classical barrier to capture without light. Any error in HSE06's gap passes into these energies. Stiff modes rule the phonons' mean energy, and far softer ones may rule the atoms' motion, so that Huang–Rhys factor can't be trusted. This isn't the light of a transition within Tm's own d or f shells, which wasn't calculated. The hole is taken from its band's edge, though by this method it first traps itself in this crystal, by perhaps 0.23 eV, which would lower the zero-phonon line by as much. In our tests in GaN, this method's emission peaks were 0.15 to 0.9 eV too low.", "The 4f electrons of Tm are held in the core, so any band edge, level or trapping that they would bring is left out. At a charge of −1 the extra electrons spread widely from each of the search's usual starting structures that settled in PBEsol, whose conduction band lies too low. So two distorted starting structures were relaxed again at a k-point where that band lies 0.31 eV higher. None gave a settled structure with those electrons localised in the gap. A DX centre isn't ruled out.", "By this method an electron also traps itself in the perfect crystal, by 0.45 eV, so no more than the rest of its depth binds it to the defect."]}, "run_times": {"this_property": ["Our DFT code, r²SCAN single point (5 atoms, 200 k-points): 5 s on 4 vCPUs (AMD EPYC).", "Our DFT code, HSE06 single point with band energies (5 atoms, 243 k-points, bands at 6 k-points): 20 s on 16 vCPUs (AMD EPYC).", "Our DFT code, r²SCAN single point with band energies (5 atoms, 384 k-points, bands at 4 k-points): 7 s on 4 vCPUs (AMD EPYC).", "Our DFT code, r²SCAN DFPT Γ-point phonons, permittivity and Born charges with their ground state (5 atoms, 320 k-points, further k-points of its own for the field's response): 16 s on 16 vCPUs (AMD EPYC).", "pydefect, finite-size charge corrections, 17 runs: 2 to 5 s each on 4 vCPUs (AMD EPYC), summing to 54 s.", "Our DFT code, r²SCAN single point, 3 runs (80 atoms, 1 k-point): from 11 s to 43 s (both of those: charged cell) on 16 vCPUs (Intel Xeon), summing to 82 s.", "Our DFT code, r²SCAN single point (80 atoms, 1 k-point): 6 s on 4 vCPUs (Intel Xeon).", "Our DFT code, r²SCAN single point with band energies (5 atoms, 384 k-points, bands at 26 k-points): 18 s on 4 vCPUs (Intel Xeon).", "Its runs, timed or not, include those on the perfect crystal, and any on an element, but not those behind its hull of competing phases."]}}